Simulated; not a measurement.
{"material": "amorphous SiO₂/largely crystalline HfO₂ with an oxide layer of Th, at 10.9×10¹⁴ cations/cm²", "family": "thinner and thicker dipole layers between amorphous silica and largely crystalline hafnia", "design": {"dopant": "Th", "codopant": null, "share": 50, "cations": 12}, "added_cations_1e14_per_cm2": {"Th": 10.88}, "method": "Learned potentials made this structure. NEP89 quenched the two films, and PET-MAD relaxed them, and then, with every mass set to 25 u, melted the middle of the stack at 5000 K, held it at 3200 K for 4.5 ps, cooled it to 1400 K in 9 ps and then to 100 K, and relaxed it. r²SCAN at 500 eV (PAW, Γ point, dipole correction) then relaxed it for up to 12 steps, towards 0.12 eV/Å. Atoms tagged 0 stayed where the potentials put them, and those tagged 2 moved as one body. The undoped stacks' and crystalline oxides' values were calculated beforehand in the DFT code, with the same PAW files. A threshold shift is the vacuum step of a blank, which is the same stack with a layer of HfO₂, less this stack's. The blank's layer has as many cations as this one. What HSE06 adds to the blank is taken from a blank with eight. No cell was tested for whether bonds still join the silica to the hafnia.", "check_against_measurements": "At this dose the method failed its check. With La, Al and Y, mean shifts from the blank were 0.37 V off, where predicting no shift gives 0.29, though the three came out in the measured order. From the stack with no layer, which wasn't the check's zero, they were 0.20 V off. The measured values were interpolated or scaled from other doses, and the other elements and quantities are unchecked at this one. No measured shift was compared for Th.", "limits": "There is no silicon channel, gate metal or fixed charge, and the layer was put at the interface by hand. The potentials have no explicit long-range electrostatics. PET-MAD's energies favour large dipoles more than r²SCAN's do, so it probably exaggerates differences between layers. The slab's free faces can set its gap. The melt's height is fixed by an assumed volume for each oxide, which the added thickness mostly repeats.", "note": "This is one small glass. Its step scatters from glass to glass by 0.6 to 1.2 V, depending on the layer, so only the mean of many is a prediction. A state's shares are as the DFT code divides it among the atoms, and another division would give other shares.", "zero_of_the_shifts": "The blank only adds HfO₂ to HfO₂, which should shift nothing, yet its vacuum step lies 0.41 ± 0.05 V from that of the stack with no layer, for an unknown cause. So the zero of these shifts is unsure by about that much, and those from the blank were mostly more negative than the measured ones.", "threshold_shift_of_all_cells_V": {"mean": -0.515, "standard_error": 0.069, "cells": 127, "mean_from_the_stack_with_no_layer": -0.105}, "r2SCAN": {"vacuum_step_hafnia_less_silica_eV": -2.201, "slab_gap_eV": 3.694, "highest_filled_state_shares": {"O": 0.95, "Si": 0.03, "Hf": 0.0, "Th": 0.03}, "lowest_empty_state_shares": {"O": 0.4, "Si": 0.0, "Hf": 0.6, "Th": 0.0}, "threshold_shift_V": 1.153, "largest_force_left_eV_per_angstrom": 0.59, "dopants": {"Th": {"effective_coordination_number": 5.83, "oxygen_bond_angstrom": 2.35, "share_of_its_oxygens_on_Si": 0.33, "share_of_its_oxygens_on_Hf": 0.48}}, "Si_O_Si_bridges": 41, "oxygens_on_one_Si": 14, "O_O_bonds": 0}, "structure_from_the_learned_potentials": {"cell_angstrom": [10.5, 10.5, 31.0], "elements": "O O Si O O Si O O O O Si Si O Si O O Si Si Si O Si O O O Si Si O O O O Si Si O O O O Si O O O O O Si O Si Si O Si O O O O Si O O O O O O O O Si O Si Si Si O O Si O O O O O Hf O O O O O O Hf Hf Hf Hf O Hf Hf O O O O O O O Hf O Hf O O O O O O Hf O Hf Hf O O Hf O Hf O O O O O Hf Hf Hf O O Hf O O O Hf O O O Hf Hf O O Hf O O O O Hf Hf O O O O Th O O O Th O Th O O O Th O O O O O O Th Th O Th O O Th O O O O Th Th Th O O Th", "tags": "100111001101111001110010100101000110100000010100001100010110011111110101211221212111122111112222212112211222112221221111111122221112212212112222111111111111111111111111111111111111", "positions_angstrom": [[2.434, 6.216, 12.397], [4.109, 6.675, 7.264], [1.584, 4.051, 7.787], [8.785, 1.117, 10.539], [6.104, 6.893, 10.955], [1.842, 3.082, 10.413], [2.352, 7.379, 5.51], [8.678, 5.124, 7.404], [2.777, 1.994, 9.722], [8.881, 3.519, 9.514], [1.629, 8.667, 6.231], [5.697, 7.841, 12.244], [1.791, 8.823, 12.574], [1.404, 8.914, 9.393], [4.793, 9.082, 11.734], [1.655, 8.47, 7.857], [7.398, 9.168, 8.32], [2.978, 9.596, 15.932], [9.162, 10.032, 10.622], [6.602, 2.83, 13.388], [3.836, 0.393, 6.089], [2.869, 3.189, 7.319], [4.089, 5.732, 17.61], [0.127, 3.354, 7.623], [3.343, 4.916, 12.091], [7.943, 5.652, 6.04], [7.91, 9.407, 5.22], [0.004, 9.675, 9.755], [6.96, 10.434, 7.4], [1.521, 7.582, 10.291], [5.672, 6.67, 7.683], [6.789, 10.482, 5.779], [5.194, 10.15, 5.539], [2.597, 9.961, 9.705], [4.071, 8.408, 16.034], [5.534, 3.272, 6.445], [1.423, 7.398, 11.912], [0.074, 8.82, 5.743], [6.182, 8.06, 8.379], [6.534, 6.389, 6.352], [7.602, 4.289, 5.168], [2.514, 9.981, 5.837], [3.943, 3.288, 6.089], [4.945, 0.578, 10.059], [9.007, 8.393, 5.946], [5.039, 0.182, 11.635], [3.984, 0.674, 7.694], [2.973, 6.073, 6.258], [8.116, 2.613, 7.07], [3.692, 1.853, 5.335], [0.447, 2.377, 10.863], [1.658, 4.302, 9.382], [9.042, 3.619, 7.918], [3.614, 4.779, 5.435], [7.008, 1.477, 5.134], [4.229, 5.104, 10.74], [8.846, 6.849, 5.393], [2.366, 3.662, 11.794], [8.796, 3.211, 12.156], [8.65, 8.45, 7.544], [5.913, 5.393, 8.652], [3.567, 0.671, 9.248], [6.693, 4.341, 11.075], [9.346, 2.592, 10.743], [7.339, 3.985, 12.532], [5.759, 5.441, 10.328], [4.854, 7.028, 13.334], [7.594, 5.284, 13.45], [7.038, 2.917, 5.904], [7.883, 9.395, 9.835], [1.665, 5.462, 7.009], [3.915, 1.035, 12.464], [0.572, 5.991, 25.859], [9.354, 3.696, 19.914], [2.931, 4.17, 21.687], [8.212, 7.732, 23.85], [5.491, 0.737, 24.045], [3.63, 6.024, 22.132], [8.256, 2.48, 25.805], [4.498, 0.734, 20.293], [0.566, 2.491, 25.864], [5.552, 9.251, 19.901], [2.919, 7.885, 21.61], [0.478, 2.449, 20.434], [5.633, 2.582, 20.582], [0.564, 9.494, 25.866], [6.964, 4.232, 25.432], [7.959, 7.83, 21.762], [1.793, 9.827, 21.225], [2.241, 4.753, 15.711], [6.281, 0.606, 15.163], [1.451, 9.399, 15.307], [8.212, 4.23, 23.847], [8.256, 9.477, 25.811], [5.491, 4.237, 24.042], [1.714, 7.742, 25.436], [0.241, 0.739, 24.048], [3.057, 0.751, 21.756], [2.962, 7.748, 23.85], [1.379, 4.435, 20.404], [7.467, 5.006, 17.799], [8.212, 0.729, 23.852], [5.491, 7.74, 24.044], [9.549, 2.471, 22.171], [7.531, 5.071, 15.733], [0.239, 7.742, 24.05], [4.376, 2.488, 24.331], [6.962, 7.732, 25.435], [8.41, 3.194, 15.875], [6.959, 2.412, 22.186], [1.712, 0.742, 25.44], [8.261, 5.976, 25.805], [9.627, 2.486, 24.334], [9.4, 9.48, 22.174], [5.815, 2.485, 25.859], [3.007, 9.493, 25.81], [4.228, 2.555, 22.181], [6.771, 4.302, 20.428], [8.226, 3.997, 21.749], [0.073, 9.257, 20.298], [3.837, 1.16, 18.24], [6.345, 7.086, 21.009], [6.951, 9.65, 21.364], [8.218, 0.767, 21.654], [2.963, 4.24, 23.846], [3.012, 5.992, 25.8], [3.01, 2.495, 25.808], [9.629, 5.986, 24.333], [4.119, 4.444, 13.417], [9.037, 7.876, 20.087], [4.129, 4.138, 20.081], [9.625, 9.489, 24.337], [6.961, 0.732, 25.437], [0.74, 5.495, 17.881], [5.819, 5.986, 25.856], [4.379, 5.989, 24.328], [9.031, 5.91, 22.021], [0.241, 4.237, 24.048], [8.278, 0.488, 17.331], [4.134, 9.486, 22.234], [1.717, 4.239, 25.434], [4.375, 9.489, 24.335], [5.814, 9.485, 25.863], [2.962, 0.746, 23.853], [2.182, 1.902, 19.358], [7.055, 8.353, 12.959], [0.31, 3.569, 15.139], [4.033, 7.968, 19.968], [9.884, 0.734, 20.246], [2.087, 2.382, 14.231], [4.537, 2.379, 14.536], [0.181, 9.215, 18.364], [10.198, 5.947, 19.597], [9.445, 5.702, 15.246], [10.446, 6.93, 12.358], [5.293, 10.252, 18.103], [7.973, 0.732, 13.676], [8.671, 9.343, 15.194], [7.3, 1.43, 19.971], [5.609, 4.346, 15.592], [6.519, 0.487, 12.138], [5.553, 2.544, 18.502], [3.608, 2.442, 16.748], [10.42, 0.103, 16.691], [7.802, 2.57, 18.013], [1.138, 7.404, 20.74], [5.712, 5.953, 19.115], [6.488, 8.083, 18.534], [10.219, 1.215, 14.523], [6.59, 9.209, 16.451], [0.437, 2.532, 17.07], [3.527, 0.199, 14.871], [9.339, 9.748, 12.21], [1.721, 2.35, 21.971], [4.224, 6.119, 15.201], [8.876, 7.426, 13.772], [2.513, 4.171, 17.897], [2.62, 10.318, 17.355], [6.724, 7.003, 15.673], [1.753, 0.37, 13.338]]}, "structure_after_r2SCAN": {"cell_angstrom": [10.5, 10.5, 31.0], "elements": "O O Si O O Si O O O O Si Si O Si O O Si Si Si O Si O O O Si Si O O O O Si Si O O O O Si O O O O O Si O Si Si O Si O O O O Si O O O O O O O O Si O Si Si Si O O Si O O O O O Hf O O O O O O Hf Hf Hf Hf O Hf Hf O O O O O O O Hf O Hf O O O O O O Hf O Hf Hf O O Hf O Hf O O O O O Hf Hf Hf O O Hf O O O Hf O O O Hf Hf O O Hf O O O O Hf Hf O O O O Th O O O Th O Th O O O Th O O O O O O Th Th O Th O O Th O O O O Th Th Th O O Th", "tags": "100111001101111001110010100101000110100000010100001100010110011111110101211221212111122111112222212112211222112221221111111122221112212212112222111111111111111111111111111111111111", "positions_angstrom": [[2.522, 6.14, 12.479], [4.109, 6.675, 7.264], [1.584, 4.051, 7.787], [8.976, 1.12, 9.933], [6.373, 6.809, 10.939], [1.9, 3.054, 10.412], [2.352, 7.379, 5.51], [8.678, 5.124, 7.404], [2.808, 1.927, 9.748], [8.941, 3.648, 9.533], [1.629, 8.667, 6.231], [5.95, 7.783, 12.2], [1.842, 8.724, 12.469], [1.513, 8.82, 9.407], [5.032, 9.018, 11.699], [1.655, 8.47, 7.857], [7.398, 9.168, 8.32], [3.18, 9.353, 15.795], [9.252, 10.088, 10.467], [6.603, 2.676, 13.397], [3.836, 0.393, 6.089], [2.869, 3.189, 7.319], [4.518, 5.64, 17.618], [0.127, 3.354, 7.623], [3.459, 4.877, 12.079], [7.943, 5.652, 6.04], [7.91, 9.407, 5.22], [0.085, 9.503, 9.743], [6.96, 10.434, 7.4], [1.713, 7.446, 10.239], [5.672, 6.67, 7.683], [6.789, 10.482, 5.779], [5.194, 10.15, 5.539], [2.686, 9.89, 9.732], [4.343, 8.227, 15.862], [5.534, 3.272, 6.445], [1.525, 7.275, 11.849], [0.074, 8.82, 5.743], [6.182, 8.06, 8.379], [6.534, 6.389, 6.352], [7.602, 4.289, 5.168], [2.514, 9.981, 5.837], [3.943, 3.288, 6.089], [5.032, 0.531, 10.03], [9.007, 8.393, 5.946], [5.226, 0.133, 11.6], [3.984, 0.674, 7.694], [2.973, 6.073, 6.258], [8.116, 2.613, 7.07], [3.692, 1.853, 5.335], [0.488, 2.406, 10.9], [1.7, 4.274, 9.387], [9.042, 3.619, 7.918], [3.614, 4.779, 5.435], [7.008, 1.477, 5.134], [4.292, 5.196, 10.732], [8.846, 6.849, 5.393], [2.506, 3.608, 11.772], [8.708, 2.851, 12.06], [8.65, 8.45, 7.544], [5.913, 5.393, 8.652], [3.626, 0.621, 9.261], [6.66, 4.189, 11.041], [9.399, 2.525, 10.596], [7.331, 3.754, 12.448], [5.841, 5.41, 10.314], [5.08, 6.936, 13.246], [7.715, 5.025, 13.379], [7.038, 2.917, 5.904], [7.927, 9.356, 9.838], [1.665, 5.462, 7.009], [4.074, 0.943, 12.448], [0.945, 5.571, 25.744], [9.75, 3.352, 19.877], [3.308, 3.76, 21.576], [8.585, 7.313, 23.736], [5.865, 0.317, 23.931], [4.008, 5.597, 22.061], [8.63, 2.061, 25.69], [4.935, 0.321, 20.247], [0.94, 2.072, 25.749], [5.896, 8.865, 19.888], [3.314, 7.46, 21.491], [0.83, 2.021, 20.339], [6.015, 2.206, 20.456], [0.938, 9.074, 25.751], [7.337, 3.812, 25.317], [8.358, 7.403, 21.666], [2.175, 9.327, 21.17], [2.798, 4.492, 15.759], [6.493, 0.32, 15.156], [1.688, 8.995, 15.198], [8.585, 3.81, 23.732], [8.63, 9.058, 25.696], [5.864, 3.817, 23.927], [2.087, 7.323, 25.322], [0.615, 0.319, 23.933], [3.377, 0.365, 21.587], [3.335, 7.328, 23.735], [1.811, 4.001, 20.21], [7.944, 4.591, 17.672], [8.585, 0.309, 23.737], [5.864, 7.32, 23.929], [9.932, 2.049, 22.06], [7.719, 4.63, 15.617], [0.613, 7.322, 23.935], [4.749, 2.068, 24.216], [7.336, 7.313, 25.32], [8.586, 2.753, 15.64], [7.339, 1.997, 22.073], [2.085, 0.322, 25.325], [8.634, 5.557, 25.69], [10.0, 2.066, 24.219], [9.792, 9.024, 22.076], [6.188, 2.065, 25.744], [3.381, 9.074, 25.695], [4.595, 2.156, 22.057], [7.16, 3.935, 20.338], [8.602, 3.588, 21.643], [0.468, 8.763, 20.222], [4.139, 0.718, 18.212], [6.702, 6.719, 20.959], [7.377, 9.244, 21.268], [8.61, 0.35, 21.534], [3.336, 3.82, 23.731], [3.386, 5.572, 25.686], [3.383, 2.075, 25.693], [10.002, 5.566, 24.218], [4.302, 4.356, 13.352], [9.425, 7.343, 20.001], [4.542, 3.797, 19.994], [9.998, 9.069, 24.222], [7.334, 0.312, 25.322], [0.899, 4.515, 17.624], [6.192, 5.566, 25.741], [4.753, 5.569, 24.213], [9.433, 5.486, 21.947], [0.614, 3.817, 23.933], [8.441, -0.06, 17.298], [4.529, 9.074, 22.105], [2.09, 3.82, 25.32], [4.748, 9.069, 24.22], [6.187, 9.065, 25.748], [3.336, 0.326, 23.738], [2.622, 1.285, 19.529], [7.312, 8.268, 12.958], [0.538, 3.278, 15.508], [4.428, 7.527, 19.879], [10.297, 0.262, 20.171], [2.151, 2.274, 14.264], [4.527, 2.25, 14.51], [0.524, 8.574, 18.306], [10.63, 5.482, 19.402], [9.714, 5.204, 15.142], [10.521, 6.821, 12.227], [5.52, 9.78, 18.064], [8.127, 0.698, 13.684], [8.97, 8.853, 15.222], [7.713, 1.067, 19.86], [5.776, 4.046, 15.636], [6.725, 0.453, 12.052], [5.84, 2.118, 18.4], [3.712, 2.074, 16.801], [10.589, -0.528, 16.612], [8.269, 2.083, 17.872], [1.549, 6.906, 20.58], [6.277, 5.653, 18.986], [6.934, 7.766, 18.498], [10.449, 0.827, 14.616], [6.819, 8.91, 16.371], [0.04, 1.805, 17.346], [3.604, 0.037, 14.78], [9.507, 10.13, 12.073], [2.054, 1.981, 21.913], [4.543, 5.967, 15.118], [9.001, 7.048, 13.765], [3.181, 3.951, 17.857], [2.843, 9.988, 17.262], [6.987, 6.606, 15.614], [1.802, 0.232, 13.251]]}, "run_times": ["melt and quench of 2 cells with the learned potential PET-MAD, 64 runs (180 atoms): 2,198 to 5,347 s each on 4 vCPUs (AMD EPYC, Intel Xeon).", "r²SCAN relaxation, 127 runs (180 atoms): 214 to 1,680 s each on 16 vCPUs (AMD EPYC, Intel Xeon).", "HSE06 single point, 4 runs (180 atoms): 546 to 1,137 s each on 16 vCPUs (AMD EPYC, Intel Xeon)."]}